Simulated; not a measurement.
{"step": "SiF* → F* + Si*", "face": "Ir(211)", "about": "Part of a network of reactions for the thermal atomic layer deposition of Ir on itself. The slab was cut from the crystal at rev-vdW-DF2's lattice (a = 3.859 Å), and is 8.5 Å thick, with its lowest 50% of atoms held. It has (111) terraces three atoms wide, between (100) steps. In rev-vdW-DF2's tests of this slab with Cl, CO and an adatom, a finer k-mesh than the energies' moved an energy of adsorption by up to 0.008 eV (0.4%), a wider cell (where the site was the same) by 0.009 eV (0.5%), and more held layers by 0.02 eV (1.2%), where the percentages are of those energies' mean size.", "method": "Plane-wave PAW DFT in our DFT code. rev-vdW-DF2 made the structures and vibrations, from starts that learned potentials proposed, and r²SCAN+rVV10, optB88-vdW and RPBE are single points on those structures. optB88-vdW is close kin to rev-vdW-DF2, so their agreement shows little, and RPBE has no dispersion, so it binds large fragments too weakly. A star marks what is adsorbed. Each fragment is alone in its cell on a clean face, where a film that grows is crowded and rough. Energies are electronic, with no zero-point energy unless they say so. The slab is Ir72, with its lowest 36 atoms held, in a cell of 1.09 nm² by 25 Å, with a dipole correction. Its k-mesh is 2×2 shifted for structures and 3×3 shifted for energies, which are extrapolated from a Gaussian smearing of 0.2 eV. Each energy had a search for lower electronic states. rev-vdW-DF2's also tested for a magnet, and the other methods have spin only where it found one. Wavenumbers are with the slab held still, so by the reduced mass the stretch of a bond to one of its atoms is too low, by up to about half where that atom is much the lighter. Reactants and products are each at their lowest found, and apart, from runs that aren't among those timed here. Atoms count as bonded within 1.22 times the sum of their covalent radii plus 0.1 Å, and hollows of different stacking aren't told apart.", "search": "The learned potential PET-MAD began 18 scans and 40 guesses with the bonds half made, and refined the lowest, which it also tried at 24 other places. Another learned potential climbed from 32 copies of the lowest tops. DFT tried 2 of the lowest paths, and a lower one may exist. Moves between sites and conformers are taken to be faster than the step. One calculator jumped between all these structures, which is the likely cause of any warning on its trajectory's energy.", "known_errors": ["Against 15 barriers of small molecules on Ru, Rh, Ir and NiAl, derived from measurements (three are those of functionals that match molecular beams, one of them RPBE), the mean absolute error was 0.41 eV (46% of the mean size) in rev-vdW-DF2, 0.50 (55%) in r²SCAN+rVV10, 0.35 (39%) in optB88-vdW and 0.16 (18%) in RPBE. On average rev-vdW-DF2 put the 7 from the gas 0.56 eV (77%) too low, the 5 splittings on the surface 0.29 eV (31%) too low and the 3 recombinations 0.28 eV (22%) too high. In rev-vdW-DF2, 29 differences between them of over 0.2 eV (0.87 on average) were 58% off, and 86% had the right sign. So rev-vdW-DF2 missed our pass mark (0.2 eV and 25%, with differences under 50% off and 85% right in sign). RPBE met it. Trends between faces are barely tested. No measured case had a halogen, a precursor or a large ligand, or was on Mo or a silicide.", "A random 162 steps were searched again on PET-MAD alone, about three times as hard and from another seed. In rev-vdW-DF2 its top was over 0.1 eV lower (about 14% of a typical barrier) in 24, and that much higher in 11. Only 10 of the lower ones were converged saddles that lead to the products, and those were at most 0.5 eV lower.", "As a test of the program alone, VASP made r²SCAN+rVV10 single points on the same structures for 1099 steps of smaller fragments without spin. Its barriers differed from our DFT code's by a mean 0.004 eV (0.6% of their mean size), and by at most 0.03."], "outcome": "The top is a saddle that was converged on DFT's forces, with a negative curvature along its mode. DFT relaxations from its two sides gave the structures before and after it. Those could stop at 0.05 eV/Å, so either may be a shelf and no true minimum.", "top_above_the_reactants_eV": {"rev-vdW-DF2": 1.92, "r²SCAN+rVV10": 2.17, "optB88-vdW": 1.91, "RPBE": 1.95, "range": "0.26 eV, 13% of their mean size (0.26 eV without RPBE)"}, "reaction_energy_eV": {"rev-vdW-DF2": 1.22, "r²SCAN+rVV10": 1.29, "optB88-vdW": 1.22, "RPBE": 1.28, "range": "0.07 eV, 6% of their mean size (0.07 eV without RPBE)", "signs": "agree"}, "rates": {"about": "By transition-state theory, at kT/h over the highest in free energy of the top and the two sides, with no tunnelling, diffusion or count of equivalent paths. Where two fragments meet, a constant is per site, and is to be multiplied by both coverages. The adsorbate's atoms vibrate harmonically on a rigid slab, with imaginary modes and those under 50 cm⁻¹ raised to that, which understates the entropy of what is loosely bound.", "°C": [200, 300, 400], "forward": {"rev-vdW-DF2_zero_point_change_to_the_top_eV": -0.04, "rev-vdW-DF2_prefactor_over_the_top_at_300_°C_per_s": "8.0e+12", "log10_rate_constant_per_s": {"rev-vdW-DF2": [-7.1, -3.6, -1.1], "r²SCAN+rVV10": [-9.8, -5.8, -3.0], "optB88-vdW": [-7.0, -3.5, -1.0], "RPBE": [-7.4, -3.9, -1.3], "range": [2.8, 2.3, 2.0], "range_without_RPBE": [2.8, 2.3, 2.0]}}, "backward": {"rev-vdW-DF2_zero_point_change_to_the_top_eV": -0.01, "rev-vdW-DF2_prefactor_over_the_top_at_300_°C_per_s": "5.7e+12", "log10_rate_constant_per_s": {"rev-vdW-DF2": [5.4, 6.7, 7.6], "r²SCAN+rVV10": [3.5, 5.2, 6.3], "optB88-vdW": [5.5, 6.8, 7.7], "RPBE": [5.7, 7.0, 7.9], "range": [2.2, 1.8, 1.6], "range_without_RPBE": [2.0, 1.6, 1.4]}}}, "in_rev-vdW-DF2": {"apart": {"SiF*": "Si to 4 Ir", "F*": "F to 2 Ir", "Si*": "Si to 5 Ir"}, "along_the_path": {"before": {"eV_against_the_top_on_the_structures_mesh": -1.91, "parting_F1–Si2_Å": 1.6, "bonded": "Si to 4 Ir"}, "top": {"eV_against_the_top_on_the_structures_mesh": 0.0, "parting_F1–Si2_Å": 2.41, "bonded": "F to 1 Ir; Si to 5 Ir"}, "after": {"eV_against_the_top_on_the_structures_mesh": -0.54, "parting_F1–Si2_Å": 3.63, "bonded": "F to 2 Ir; Si to 5 Ir"}}, "at_the_top": {"bonds_to_the_slab_Å": {"F1–Ir(s)": [2.02], "Si2–Ir(s)": [2.4, 2.44, 2.51, 2.63, 2.67]}, "bader_charge_e": 0.33, "bader_charges_e": {"F1": -0.61, "Si2": 0.94}, "work_function_eV": {"clean": 5.53, "with_it": 5.76}, "d_band_centre_of_the_bonded_atoms_when_clean_eV": -2.1, "largest_move_of_a_slab_atom_Å": 0.12, "wavenumbers_cm-1": "146i 98 169 230 283 430", "structure_Å": "F1 0.00 0.00 1.89; Si2 -0.40 1.97 0.58; Ir(s) -0.61 -0.64 0.07; Ir(s) -1.32 2.94 -1.42; Ir(s) 0.86 1.15 -1.35; Ir(s) 1.15 3.73 -0.61; Ir(s) -2.72 1.17 0.04"}}, "run_times": ["a search for a fragment's poses with the learned potential PET-MAD (74 atoms): 88 s on 16 vCPUs (AMD EPYC).", "a search for a step's saddles with the learned potential PET-MAD (74 atoms): 402 s on 16 vCPUs (AMD EPYC).", "rev-vdW-DF2 search for a saddle and its ends in our DFT code, with the learned potential PET-MAD choosing the steps (74 atoms): 1,151 s on 16 vCPUs (Intel Xeon).", "rev-vdW-DF2 relaxation of a slab in our DFT code (72 atoms): 37 s on 16 vCPUs (AMD EPYC).", "rev-vdW-DF2 single point on a slab in our DFT code, with a search for lower electronic states, 3 runs (72 to 74 atoms): 23 to 314 s each on 16 vCPUs (AMD EPYC).", "r²SCAN+rVV10 single point on a slab in our DFT code, with a search for lower electronic states, 2 runs (72 to 74 atoms): 120 to 198 s each on 16 vCPUs (AMD EPYC).", "optB88-vdW single point on a slab in our DFT code, with a search for lower electronic states, 2 runs (72 to 74 atoms): 48 to 83 s each on 16 vCPUs (AMD EPYC).", "RPBE single point on a slab in our DFT code, with a search for lower electronic states, 2 runs (72 to 74 atoms): 37 to 201 s each on 16 vCPUs (AMD EPYC, Intel Xeon).", "searches for saddles and their ends with a learned potential, and not DFT (74 atoms): 19 s on one shared H100.", "rev-vdW-DF2 force constants of an adsorbate by finite differences in our DFT code (74 atoms): 219 s on 16 vCPUs (AMD EPYC)."]}